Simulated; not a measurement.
{"formula": "CuZnF5", "space_group": "P2_1/c", "property": "dielectric response", "method": {"name": "r²SCAN finite displacements for the vibrations and the Born charges, by forces and Berry phases, and HSE06 perturbation theory for the electronic permittivity, at 0 K, in its magnetic order", "program": "dft", "known_error": "In our tests of this method on magnetic insulators in which HSE06 gave a value, most of them with a U, the electronic permittivity was typically 5% from the measured one (12 crystals, whose mean errors reached 10%), and the static one typically 7% (15, many measured at room temperature, whose mean errors reached 21%)."}, "notes": ["Perturbation theory here doesn't take r²SCAN with spin, so the electronic permittivity is HSE06's, on the same structure.", "The indices and the reflectance, at normal incidence, hold well below the gap and above the vibrations, and the polarisability is by Clausius and Mossotti's relation. A single permittivity is a mean over directions, and the single index and the reflectance follow from the mean electronic permittivity. The principal indices are listed lowest first, and the birefringence is their spread.", "Tensors have x along a and y in the plane of a and b, and a Born tensor is that of the atom at its site's listed position, with a row for each direction of the field. An element's sites are numbered in the structure's order.", "The listed frequencies are harmonic, at Γ and transverse, with each degenerate set given once. Stability away from Γ wasn't calculated.", "The remaining notes are on the crystal's structure and ground state.", "r²SCAN can choose the wrong magnetic order, or give one to a crystal that really has none."], "caution": "Some of these results are doubtful; see the notes after them.", "structure": {"cell": {"a": 5.01, "b": 9.583, "c": 7.162, "beta": 110.31}, "sites": [["Cu", "4e", 0.089, 0.2446, 0.4035], ["Zn", "4e", 0.4827, 0.0088, 0.7409], ["F", "4e", 0.1327, 0.5873, 0.2008], ["F", "4e", 0.1133, 0.1935, 0.6612], ["F", "4e", 0.2391, 0.6491, 0.6446], ["F", "4e", 0.3327, 0.1044, 0.01], ["F", "4e", 0.4032, 0.1187, 0.4522]], "relaxed_in": "r²SCAN", "starting_structure": "a calculated one from the Materials Project"}, "values": {"static_permittivity": 9.04, "electronic_permittivity": 3.21, "ionic_permittivity": 5.83, "refractive_index": 1.79, "principal_refractive_indices": [1.754, 1.803, 1.814], "birefringence": 0.06, "reflectance_below_the_gap": 0.08, "electronic_polarisability_Å3_per_formula_unit": 8.16, "static_permittivity_tensor": [[8.24, 0, -1.31], [0, 9.49, 0], [-1.31, 0, 9.38]], "electronic_permittivity_tensor": [[3.16, 0, 0.09], [0, 3.29, 0], [0.09, 0, 3.17]], "born_charges_e": [{"site": "Cu", "mean": 2.79, "tensor": [[2.66, 0.31, -0.1], [-0.2, 2.63, -0.09], [-0.14, -0.39, 3.08]]}, {"site": "Zn", "mean": 2.62, "tensor": [[2.6, -0.14, 0.12], [0.19, 2.83, -0.02], [0.18, -0.01, 2.43]]}, {"site": "F1", "mean": -1.05, "tensor": [[-1.16, 0.64, -0.2], [0.59, -1.29, 0.26], [-0.36, 0.41, -0.71]]}, {"site": "F2", "mean": -1.08, "tensor": [[-0.65, 0.13, 0.59], [0.12, -0.55, 0.08], [0.62, -0.06, -2.03]]}, {"site": "F3", "mean": -0.94, "tensor": [[-1.19, 0.46, -0.26], [0.66, -1.01, 0.26], [-0.2, 0.17, -0.62]]}, {"site": "F4", "mean": -1.12, "tensor": [[-0.96, 0.49, -0.02], [0.44, -1.3, 0.29], [-0.16, 0.37, -1.11]]}, {"site": "F5", "mean": -1.22, "tensor": [[-1.3, 0.8, -0.12], [0.65, -1.32, 0.21], [0.06, 0.15, -1.04]]}], "infrared_active_frequencies_cm-1": [70, 74, 101, 101, 108, 123, 135, 145, 154, 173, 174, 180, 184, 195, 219, 222, 227, 227, 245, 259, 267, 274, 285, 293, 304, 304, 336, 340, 400, 401, 408, 460, 493, 544, 553, 562, 574, 577, 584], "permittivity_that_each_adds": [0.33, 0.01, 1.47, 0.17, 0.1, 0.5, 0.15, 0.23, 0.33, 0.22, 0.04, 0.04, 0.03, 0.01, 0.08, 0.34, 0.07, 0.04, 0.03, 0.01, 0.31, 0.01, 0.02, 0.16, 0.01, 0.1, 0.0, 0.0, 0.06, 0.19, 0.02, 0.03, 0.14, 0.01, 0.05, 0.18, 0.2, 0.0, 0.13], "other_optical_frequencies_cm-1": [27, 62, 74, 87, 101, 102, 114, 119, 132, 139, 158, 164, 175, 178, 182, 193, 206, 216, 227, 235, 237, 242, 248, 268, 276, 296, 297, 301, 323, 331, 336, 400, 445, 466, 485, 502, 546, 551, 565, 577, 591, 605], "highest_polar_longitudinal_frequency_cm-1": 642}, "ground_state": {"method": "r²SCAN", "program": "dft", "energy_above_hull_meV_per_atom": 42, "magnetic_order": "antiferromagnetic"}, "notes_on_the_results": {"notes": ["Of the 5.83 that the ions add to the mean permittivity, 1.47 comes from the vibration at 101 cm⁻¹ (kinetic energy 59% Zn, 28% F and 13% Cu) and 0.50 from that at 123 cm⁻¹ (50% F and 43% Zn). The lowest vibration that adds 0.1 or more is at 70 cm⁻¹ (83% Zn and 13% F), and adds 0.33. The polar vibrations' mean frequency, weighted by what each adds and taken over inverse squares, is 131 cm⁻¹.", "The lowest optical vibration's kinetic energy is 51% F, 30% Cu and 18% Zn, and the highest one's 81% F and 18% Cu.", "Where the gap without exact exchange is narrow or closed, as it is here, HSE06's electronic permittivity can be far off.", "The structure's symmetry forbids piezoelectricity.", "For comparison, the crystal was relaxed again and calculated wholly in PBEsol, with a U of 7 eV on Cu. Its volume there is 1.1% larger. Its gap on the k-mesh is then 1.17 eV. That gives a mean electronic permittivity of 5.70 and a static one of 11.7, with the lowest vibration at 27 cm⁻¹. That relaxation, and any run in PBEsol with phonons or Berry phases, count in this record's times, but not in its values.", "The remaining notes are on the crystal's structure and ground state.", "Without a U, the gap in r²SCAN of a compound with moments on an open d shell can be several times too narrow."]}, "run_times": {"this_property": ["r²SCAN finite-difference Γ-point phonons with their ground state (28 atoms, 90 k-points, spin-polarised): 71 min on 16 vCPUs (Intel Xeon).", "r²SCAN single point with Berry-phase polarisation, 43 runs (28 atoms, 192 k-points, spin-polarised): 74 s to 3.2 min each on 16 vCPUs (Intel Xeon), summing to 96 min.", "HSE06 single point (28 atoms, 36 k-points, spin-polarised): 4.0 min on 16 vCPUs (Intel Xeon).", "HSE06 DFPT permittivity and Born charges with their ground state (28 atoms, 36 k-points, further k-points of its own for the field's response, spin-polarised): 21 min on 32 vCPUs (Intel Xeon).", "PBEsol+U single point (28 atoms, 40 k-points, spin-polarised): 55 s on 4 vCPUs (Intel Xeon).", "PBEsol+U single point (28 atoms, 126 k-points, spin-polarised): 47 s on 16 vCPUs (Intel Xeon).", "PBEsol+U relaxation (28 atoms, 40 k-points, spin-polarised, 8 steps): 53 s on 16 vCPUs (Intel Xeon).", "PBEsol+U single point with band energies, 3 runs (28 atoms, 126 k-points, spin-polarised): from 49 s (bands at 24 k-points) to 78 s (bands at 93 k-points) on 16 vCPUs (Intel Xeon), summing to 3.3 min.", "PBEsol+U DFPT Γ-point phonons, permittivity and Born charges with their ground state (28 atoms, 90 k-points, further k-points of its own for the field's response, spin-polarised): 29 min on 16 vCPUs (Intel Xeon).", "Together these used 66 vCPU-hours."]}}